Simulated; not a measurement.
{"formula": "YPSe3S", "space_group": "P-1", "property": "orbital make-up of the electronic states", "method": {"name": "r²SCAN+rVV10, with Löwdin's projections of the states", "program": "our DFT code", "known_error": "In our tests on 61 crystals, our DFT code and VASP agreed within 0.05 eV on a centre and 1 point on a share nine times in ten, but another choice of orbitals often changes a share by 10 to 60% of itself, and typically moves a centre by 0.1 eV, or by 0.3 for an early metal's d and 0.7 for a metal's p."}, "notes": ["Our DFT code projects the states on free atoms' orbitals, made orthogonal by Löwdin's method, and our own script averages over energy, so counts and shares are approximate.", "A shell's centre is the mean energy of the middle 80% of its filled states, over all its element's atoms, and its marks are the means around their 10% and 90% points. Its count includes its share of the bonds, so a formally empty shell has one too.", "Energies are from the valence-band top, and states are counted down to −17 eV. A shell may have gaps between its marks, so its centre is a mean and needn't be a level. Weight in a distant band can pull a mark far out, and the centre too.", "The shares of the highest filled and the lowest empty state are means over any states that are degenerate with them. Those within 0.3 eV can differ, since a flatter band nearby can outweigh that state.", "The rest of the states lies in shells that aren't named, such as most elements' outer s, or in no orbital, as between the atoms. Most metals' empty p shells aren't projected on, so their neighbours' counts and shares take in part of that weight.", "The d shell of Y is wide enough to take in part of the neighbours' states, so its weight in the filled states can be too high.", "These states are calculated without spin–orbit coupling, which would split Se 4p.", "The remaining notes are on the crystal's structure and ground state.", "The gap in r²SCAN+rVV10 is typically 20 to 30% too narrow, by our tests."], "caution": "The crystal's structure or ground state is in some doubt; see the notes after the results.", "structure": {"cell": {"a": 6.612, "b": 6.849, "c": 7.009, "alpha": 83.98, "beta": 87.41, "gamma": 83.88}, "sites": [["Y", "2i", 0.2085, 0.2059, 0.0681], ["P", "2i", 0.3083, 0.7673, 0.7967], ["Se", "2i", 0.0928, 0.0353, 0.7312], ["Se", "2i", 0.1133, 0.532, 0.7531], ["Se", "2i", 0.3833, 0.7647, 0.104], ["S", "2i", 0.438, 0.2462, 0.3716]], "relaxed_in": "r²SCAN+rVV10", "starting_structure": "a calculated one from the Open Quantum Materials Database"}, "values": {"filled_shells": {"Y 4d": {"electrons_per_atom": 1.7, "centre_eV": null, "lower_mark_eV": null, "upper_mark_eV": -0.6}, "P 3p": {"electrons_per_atom": 2.9, "centre_eV": null, "lower_mark_eV": null, "upper_mark_eV": -3.9}, "Se 4p": {"electrons_per_atom": 4.5, "centre_eV": -2.08, "lower_mark_eV": -5.3, "upper_mark_eV": -0.5}, "S 3p": {"electrons_per_atom": 4.5, "centre_eV": -2.22, "lower_mark_eV": -5.5, "upper_mark_eV": -0.5}}, "shares_within_0.3_eV_of_the_valence_band_top_percent": {"Se 4p": 70, "S 3p": 22, "Y 4d": 5, "the rest": 3}, "shares_within_0.3_eV_of_the_conduction_band_bottom_percent": {"Y 4d": 34, "Se 4p": 27, "S 3p": 8, "P 3p": 3, "the rest": 29}, "shares_of_the_highest_filled_state_percent": {"Se 4p": 69, "S 3p": 25, "Y 4d": 3, "the rest": 3}, "shares_of_the_lowest_empty_state_percent": {"Y 4d": 35, "Se 4p": 24, "S 3p": 9, "P 3p": 1, "the rest": 31}}, "ground_state": {"method": "r²SCAN+rVV10", "program": "our DFT code", "energy_above_hull_meV_per_atom": 11, "magnetic_order": "none"}, "notes_on_the_results": {"notes": ["Part of Y 4d lies far down, among the s bands, which pull its lower mark down to −11.3 eV, and can pull its centre too, which comes out at −2.90 eV, so neither is given as a value.", "Part of P 3p lies far down, among the s bands, which pull its lower mark down to −12.8 eV, and can pull its centre too, which comes out at −6.73 eV, so neither is given as a value.", "The remaining notes are on the crystal's structure and ground state.", "Another structure of this formula, one from OQMD in space group P-1 too but with its atoms arranged differently, lies 10 meV per atom below the crystal."]}, "run_times": {"this_property": ["Our DFT code, r²SCAN+rVV10 single point with density of states (12 atoms, 4×4×4 k-mesh, 576-point k-mesh for the density of states): 61 s on 16 vCPUs (AMD EPYC)."]}}